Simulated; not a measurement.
{"formula": "La8GeSe3S4", "space_group": "R-3m", "property": "Bader charges", "method": {"name": "r²SCAN+rVV10, with Bader's analysis of the density", "program": "our DFT code", "known_error": "In our tests on over 100 crystals, our DFT code's and VASP's mean charges of an element differed by 0.01 e in the median, and by about 0.3 e at most, in perchlorates, where our DFT code's match a calculation with all the electrons."}, "notes": ["Sites are numbered by element in the order of the structure's list, and are given only where an element's atoms differ by 0.05 e or more.", "A Bader charge is not an oxidation state: in a salt it's usually smaller, and in an alloy it also counts how the atoms share the space.", "Our own script averages the atoms' charges, and gives any maximum of the density on a bond between two like atoms of a non-metal or metalloid to those atoms.", "Electrons between the atoms, as in an electride, count as an atom's unless the density has a maximum there."], "structure": {"cell": {"a": 8.49, "c": 20.772}, "sites": [["La", "6c", 0, 0, 0.2447], ["La", "18h", 0.1638, 0.8362, 0.0866], ["Ge", "3a", 0, 0, 0], ["Se", "9e", 0.5, 0, 0], ["S", "3b", 0, 0, 0.5], ["S", "9d", 0.5, 0, 0.5]], "relaxed_in": "r²SCAN+rVV10", "starting_structure": "a calculated one from the Alexandria database"}, "values": {"mean_charges_e": {"La": 1.57, "Ge": -1.91, "Se": -1.46, "S": -1.57}, "charges_of_unlike_sites_e": {"S1": -1.53, "S2": -1.58}, "mean_basin_volumes_Å3": {"La": 23.1, "Ge": 34.8, "Se": 32.6, "S": 28.7}}, "ground_state": {"method": "r²SCAN+rVV10", "program": "our DFT code", "energy_above_hull_meV_per_atom": 12, "magnetic_order": "none"}, "run_times": {"this_property": ["Our DFT code, r²SCAN+rVV10 single point with Bader charges (16 atoms, 8×8×8 k-mesh): 32 s on 16 vCPUs (AMD EPYC)."]}}